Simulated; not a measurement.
{"formula": "Hf3Ge2", "space_group": "P4/mbm", "property": "relaxed structure and ground state", "method": {"name": "r²SCAN", "program": "dft", "spin_orbit_shift_from": {"band gap": "r²SCAN+SOC", "formation energy": "r²SCAN+SOC"}, "in_general": "The crystal is relaxed with density functional theory in a plane-wave PAW code, using r²SCAN, a meta-GGA functional, with spin. DFT starts from a learned potential's guess (PET-MAD or PET-OMat) where that lies near the starting structure, and from the starting structure too where the guess goes far. A few collinear magnetic orders are tried wherever a moment survives, and the relaxation keeps the starting symmetry unless such an order lowers it. All this is at 0 K, for perfectly ordered crystals, without zero-point energy, spin–orbit coupling, a Hubbard U or long-range dispersion forces.", "caveats": ["In tests, the formation energies of hafnium's oxides and nitrides differed by up to 0.07 eV per atom between programs that used the same functional."]}, "structure": {"cell": {"a": 7.115, "c": 3.703}, "sites": [["Hf", "2a", 0, 0, 0], ["Hf", "4h", 0.1698, 0.6698, 0.5], ["Ge", "4g", 0.3692, 0.8692, 0]], "relaxed_in": "r²SCAN", "starting_structure": "a calculated one from the Materials Project", "before_relaxation": {"space_group": "P4/mbm", "cell": {"a": 7.1, "c": 3.701}, "sites": [["Hf", "2a", 0, 0, 0], ["Hf", "4h", 0.17, 0.67, 0.5], ["Ge", "4g", 0.3695, 0.8695, 0]]}}, "values": {"volume_Å3_per_atom": 18.75, "density_g_per_cm3": 12.06, "formation_energy_eV_per_atom": -0.759, "cohesive_energy_eV_per_atom": 6.13, "band_gap_eV": 0.0, "formation_energy_with_spin_orbit_eV_per_atom": -0.761, "band_gap_with_spin_orbit_eV": 0.0, "magnetic_order": "none"}, "notes_on_the_results": {"notes": ["Relaxed Hf₃Ge₂: space group P4/mbm, 10 atoms in the primitive cell, 18.75 Å³ per atom, 12.06 g/cm³", "Neighbours: Hf1 has 4 Ge at 2.79 Å and 10 Hf (8 at 3.23 and 2 at 3.70 Å). Hf2 has 6 Ge (2 at 2.73 and 4 at 2.84 Å) and 5 Hf (4 at 3.23 and 1 at 3.42 Å). Ge has 1 Ge at 2.63 Å and 8 Hf (2 at 2.73, 2 at 2.79 and 4 at 2.84 Å).", "Formation energy: −0.759 eV per atom, from hcp Hf (space group P6_3/mmc) and Ge (space group Fd-3m).", "Magnetism: no moments. No lower state came from starting with parallel or opposed spins. The first, coarse run had moments, which died in the relaxation.", "Band gap (r²SCAN): none, so it is a metal. The density of states at the Fermi level, averaged over about 0.1 eV, is 0.61 per eV per atom.", "In r²SCAN it is a metal with spin–orbit coupling and without it. The coupling hardly changes the density of states at the Fermi level, though the value then rounds to 0.60.", "In r²SCAN the coupling lowers the formation energy by 0.002 eV per atom, to −0.761."]}, "run_times": {"this_calculation": ["r²SCAN single point, 8 runs (10 atoms): from 8 s (180 k-points, light settings) to 18 s (180 k-points, spin-polarised, light settings) on 4 vCPUs (AMD EPYC), summing to 1.8 min.", "r²SCAN single point, 4 runs (spin-polarised, light settings): from 10 s (10 atoms, 180 k-points) to 20 s (20 atoms, 96 k-points) on 16 vCPUs (AMD EPYC), summing to 67 s.", "r²SCAN relaxation, 2 runs (10 atoms, 192 k-points, spin-polarised, 5 steps): 16 s each on 16 vCPUs (AMD EPYC).", "r²SCAN single point with band energies (10 atoms, 224 k-points, bands at 138 k-points): 11 s on 16 vCPUs (AMD EPYC).", "r²SCAN single point with density of states (10 atoms, 108 k-points, 864-point k-mesh for the density of states): 15 s on 4 vCPUs (AMD EPYC).", "r²SCAN+SOC single point with density of states (10 atoms, 108 k-points, 864-point k-mesh for the density of states): 29 s on 16 vCPUs (AMD EPYC).", "Together these used 45 vCPU-minutes."]}}